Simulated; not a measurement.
{"formula": "AgC2N2H4S", "space_group": "P-1", "property": "dielectric response", "method": {"name": "r²SCAN perturbation theory for the field, and r²SCAN+rVV10 finite displacements for the vibrations, at 0 K", "program": "dft", "known_error": "In our tests against measurements, in r²SCAN, electronic permittivities under 5, in transition metals' compounds, were typically 10% off (4 crystals), and static ones under 20 were 4% off (85, mostly measured at room temperature), but no tested crystal was molecular or hydrogen-bonded."}, "notes": ["Harmonic stretches of bonds to H lie several per cent above the real ones.", "Any group that turns in the real crystal, and would add to the static permittivity, is held here in one orientation.", "The indices and the reflectance, at normal incidence, hold well below the gap and above the vibrations, and the polarisability is by Clausius and Mossotti's relation. A single permittivity is a mean over directions, and the single index and the reflectance follow from the mean electronic permittivity. The principal indices are listed lowest first, and the birefringence is their spread.", "Tensors have x along a and y in the plane of a and b, and a Born tensor is that of the atom at its site's listed position, with a row for each direction of the field. An element's sites are numbered in the structure's order.", "The listed frequencies are harmonic, at Γ and transverse, with each degenerate set given once. Stability away from Γ wasn't calculated.", "The remaining notes are on the crystal's structure and ground state.", "r²SCAN+rVV10 puts Cu's and Ag's filled d levels too high, so such a compound's gap is typically 0.6 to 1.1 eV too narrow, and can close."], "caution": "The crystal's structure or ground state is in some doubt; see the notes after the results.", "values": {"static_permittivity": 5.83, "electronic_permittivity": 3.51, "ionic_permittivity": 2.32, "refractive_index": 1.87, "principal_refractive_indices": [1.753, 1.785, 2.07], "birefringence": 0.317, "reflectance_below_the_gap": 0.093, "electronic_polarisability_Å3_per_formula_unit": 12.5, "static_permittivity_tensor": [[5.47, 0.31, 0.46], [0.31, 7.34, 0.39], [0.46, 0.39, 4.68]], "electronic_permittivity_tensor": [[4.11, -0.14, -0.4], [-0.14, 3.21, 0.04], [-0.4, 0.04, 3.23]], "born_charges_e": [{"site": "Ag", "mean": 1.07, "tensor": [[1.21, -0.04, 0.09], [-0.09, 1.1, -0.03], [-0.17, 0.05, 0.91]]}, {"site": "C1", "mean": 0.33, "tensor": [[0.29, 0.3, -0.15], [0.06, 0.4, -0.06], [-0.03, -0.33, 0.31]]}, {"site": "C2", "mean": 0.87, "tensor": [[2.28, -0.5, -1.44], [-0.62, 0.02, 0.39], [-0.91, 0.23, 0.31]]}, {"site": "N1", "mean": -0.88, "tensor": [[-0.86, -0.15, 0.2], [-0.1, -0.77, 0.09], [0.21, 0.06, -1.0]]}, {"site": "N2", "mean": -1.13, "tensor": [[-1.91, 0.35, 0.71], [0.44, -0.73, -0.18], [0.47, -0.1, -0.75]]}, {"site": "H1", "mean": 0.35, "tensor": [[0.33, 0.04, 0.06], [0.15, 0.21, 0.13], [0.23, 0.17, 0.5]]}, {"site": "H2", "mean": 0.01, "tensor": [[-0.04, 0.04, -0.05], [0.06, 0.05, 0.12], [-0.07, 0.09, 0.02]]}, {"site": "H3", "mean": 0.3, "tensor": [[0.18, -0.15, 0.15], [-0.02, 0.37, -0.16], [0.04, -0.02, 0.37]]}, {"site": "H4", "mean": 0.01, "tensor": [[0.05, -0.02, 0.02], [-0.06, -0.03, -0.08], [0.01, -0.04, 0]]}, {"site": "S", "mean": -0.93, "tensor": [[-1.52, 0.15, 0.41], [0.18, -0.62, -0.21], [0.23, -0.11, -0.66]]}], "infrared_active_frequencies_cm-1": [55, 76, 114, 134, 141, 168, 188, 208, 247, 443, 451, 464, 604, 769, 816, 1031, 1105, 1109, 1340, 1392, 1480, 1625, 2128, 3005, 3075, 3383, 3475], "permittivity_that_each_adds": [1.15, 0.5, 0.08, 0.11, 0.05, 0.14, 0.04, 0.06, 0.04, 0.0, 0.01, 0.0, 0.04, 0.0, 0.01, 0.02, 0.01, 0.0, 0.0, 0.0, 0.0, 0.0, 0.04, 0.0, 0.0, 0.0, 0.0], "other_optical_frequencies_cm-1": [37, 47, 79, 87, 101, 122, 163, 182, 204, 230, 274, 459, 463, 547, 605, 820, 985, 997, 1059, 1162, 1298, 1371, 1397, 1464, 1623, 2139, 2990, 3054, 3385, 3476], "highest_polar_longitudinal_frequency_cm-1": 3481}, "structure": {"cell": {"a": 5.885, "b": 6.172, "c": 7.075, "alpha": 65.88, "beta": 78.5, "gamma": 83.37}, "sites": [["Ag", "2i", 0.0638, 0.2231, 0.1071], ["C", "2i", 0.3815, 0.0128, 0.5626], ["C", "2i", 0.3901, 0.7207, 0.1207], ["N", "2i", 0.2638, 0.7861, 0.6732], ["N", "2i", 0.4197, 0.2763, 0.9702], ["H", "2i", 0.2324, 0.7261, 0.5663], ["H", "2i", 0.2702, 0.1403, 0.4569], ["H", "2i", 0.3692, 0.6609, 0.7639], ["H", "2i", 0.4001, 0.0816, 0.6785], ["S", "2i", 0.1247, 0.7085, 0.2472]], "relaxed_in": "r²SCAN+rVV10", "starting_structure": "a measured one from the Crystallography Open Database"}, "ground_state": {"method": "r²SCAN+rVV10", "program": "dft", "energy_above_hull_meV_per_atom": 173, "magnetic_order": "none"}, "notes_on_the_results": {"notes": ["Of the 2.32 that the ions add to the mean permittivity, 1.15 comes from the vibration at 55 cm⁻¹ (kinetic energy 44% Ag, 24% S, 16% N and 14% C) and 0.50 from that at 76 cm⁻¹ (44% Ag, 24% S, 15% N and 14% C). The polar vibrations' mean frequency, weighted by what each adds and taken over inverse squares, is 69 cm⁻¹.", "The lowest optical vibration's kinetic energy is 88% Ag, and the highest one's 92% H.", "The structure's symmetry forbids piezoelectricity.", "The remaining notes are on the crystal's structure and ground state.", "Its volume ends 6% smaller than in the measured structure from which it began.", "The crystal's strongest bonds, judged by their lengths, formed layers before its relaxation, and now form a three-dimensional network."]}, "run_times": {"this_property": ["r²SCAN+rVV10 finite-difference Γ-point phonons with their ground state (20 atoms, 48 k-points): 1.8 min on 16 vCPUs (AMD EPYC).", "r²SCAN DFPT permittivity and Born charges with their ground state (20 atoms, 48 k-points, further k-points of its own for the field's response): 14 s on 16 vCPUs (AMD EPYC).", "Together these used 33 vCPU-minutes."]}}